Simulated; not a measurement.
{"material": "amorphous SiO₂/largely crystalline HfO₂ with an oxide layer of 50% Ta and 50% V", "family": "dipole layers between amorphous silica and largely crystalline hafnia", "design": {"dopant": "Ta", "codopant": "V", "share": 50}, "added_cations_1e14_per_cm2": {"Ta": 3.63, "V": 3.63}, "method": "Learned potentials made this structure. NEP89 quenched the two films, and PET-MAD relaxed them, and then, with every mass set to 25 u, melted the middle of the stack at 5000 K, held it at 3200 K for 4.5 ps, cooled it to 1400 K in 9 ps and then to 100 K, and relaxed it. r²SCAN at 500 eV (PAW, Γ point, dipole correction) then relaxed it for up to 12 steps, towards 0.12 eV/Å. Atoms tagged 0 stayed where the potentials put them, and those tagged 2 moved as one body. The undoped stacks' and crystalline oxides' values were calculated beforehand in the DFT code, with the same PAW files. A threshold shift is the vacuum step of a blank, which is the same stack with a layer of HfO₂, less this stack's.", "check_against_measurements": "This method missed its check: for six elements, differences between mean shifts were 0.32 V off, where 0.25 was allowed and predicting no change gives 0.44. That supports a large change's direction, and not its size. The other quantities are unchecked. No measured shift was compared for V.", "limits": "There is no silicon channel, gate metal or fixed charge, and the layer was put at the interface by hand. The potentials have no explicit long-range electrostatics. PET-MAD's energies favour large dipoles more than r²SCAN's do, so it probably exaggerates differences between layers. The slab's free faces can set its gap. The melt's height is fixed by an assumed volume for each oxide, which the added thickness mostly repeats.", "note": "This is one small glass. Its step scatters from glass to glass by 0.6 to 1.2 V, depending on the layer, so only the mean of many is a prediction. A state's shares are as the DFT code divides it among the atoms, and another division would give other shares.", "zero_of_the_shifts": "The blank only adds HfO₂ to HfO₂, which should shift nothing, yet its vacuum step lies 0.26 ± 0.05 V from that of the stack with no layer, for an unknown cause. So the zero of these shifts is unsure by about that much, and those from the blank were mostly more negative than the measured ones.", "threshold_shift_of_all_cells_V": {"mean": -0.324, "standard_error": 0.056, "cells": 124, "mean_from_the_stack_with_no_layer": -0.07}, "r2SCAN": {"vacuum_step_hafnia_less_silica_eV": -0.908, "slab_gap_eV": 2.294, "highest_filled_state_shares": {"O": 0.94, "Si": 0.0, "Hf": 0.05, "V": 0.01, "Ta": 0.0}, "lowest_empty_state_shares": {"O": 0.24, "Si": 0.01, "Hf": 0.0, "V": 0.74, "Ta": 0.0}, "threshold_shift_V": -0.677, "largest_force_left_eV_per_angstrom": 0.088, "dopants": {"Ta": {"effective_coordination_number": 4.85, "oxygen_bond_angstrom": 1.92, "share_of_its_oxygens_on_Si": 0.32, "share_of_its_oxygens_on_Hf": 0.53}, "V": {"effective_coordination_number": 3.62, "oxygen_bond_angstrom": 1.717, "share_of_its_oxygens_on_Si": 0.33, "share_of_its_oxygens_on_Hf": 0.33}}, "Si_O_Si_bridges": 42, "oxygens_on_one_Si": 12, "O_O_bonds": 0}, "structure_from_the_learned_potentials": {"cell_angstrom": [10.5, 10.5, 30.0], "elements": "O O Si O O O O Si O O O Si O O O Si O Si Si O O O O O O O Si O Si Si O O O Si O O Si O Si O Si O O O O Si O O Si O Si O O O O Si O O Si O O Si Si O O Si Si O Si Si O O O Hf O Hf O Hf Hf Hf Hf Hf O O O O O Hf O O O O O O O Hf O Hf O Hf O Hf O O Hf O Hf O Hf O O O Hf O O O O Hf O O O O O Hf O Hf Hf O O O Hf O Hf O O O O Hf O Hf O O O O O O O V O O O Ta V O O Ta O O O O V O O O Ta O O V O O Ta O", "tags": "0111011001111001111101001101100101010000011001100000110001111011000011011112221212222212111212112221222111221211112221221212112112111111222221211111111111111111111111111111", "positions_angstrom": [[8.967, 6.445, 8.376], [9.737, 2.592, 12.262], [2.145, 4.608, 12.16], [5.045, 6.953, 9.74], [9.405, 0.626, 8.262], [8.814, 4.974, 13.073], [9.401, 4.794, 10.524], [9.169, 3.607, 6.507], [5.308, 5.463, 5.548], [5.965, 3.628, 13.504], [9.765, 0.02, 13.154], [8.976, 9.156, 13.618], [5.542, 0.12, 11.619], [7.286, 8.563, 8.14], [1.901, 3.538, 7.789], [2.018, 10.277, 11.004], [8.685, 0.582, 10.79], [2.078, 4.393, 9.185], [9.714, 10.468, 9.702], [2.801, 9.444, 9.852], [4.008, 9.13, 7.629], [3.686, 4.687, 9.298], [6.119, 5.39, 7.981], [0.86, 5.498, 9.049], [3.426, 8.101, 13.91], [7.486, 1.194, 13.031], [3.455, 10.267, 8.624], [7.522, 3.274, 11.381], [6.502, 10.398, 12.903], [6.698, 5.622, 6.429], [3.082, 10.198, 5.467], [0.664, 0.334, 10.313], [2.336, 0.606, 7.8], [8.951, 1.161, 12.296], [7.866, 4.524, 6.082], [4.185, 3.92, 15.356], [9.377, 0.523, 6.635], [7.292, 7.122, 6.073], [1.704, 3.716, 6.186], [3.676, 7.601, 5.333], [1.979, 0.696, 6.205], [6.809, 4.634, 15.967], [5.538, 7.683, 12.13], [3.804, 6.419, 7.513], [4.608, 0.813, 9.147], [5.786, 3.728, 15.119], [5.032, 2.704, 11.145], [8.884, 2.026, 6.183], [8.414, 7.812, 9.05], [9.402, 3.874, 8.092], [4.685, 5.792, 8.704], [0.396, 0.261, 6.058], [1.893, 3.853, 10.732], [3.39, 5.686, 12.226], [2.661, 4.949, 5.623], [9.754, 5.168, 8.997], [0.123, 4.007, 5.825], [1.23, 6.968, 14.969], [6.066, 3.713, 11.897], [6.021, 5.262, 11.401], [7.598, 7.299, 10.396], [7.172, 8.71, 6.506], [8.923, 3.949, 11.802], [3.058, 0.993, 11.337], [8.358, 9.813, 6.137], [4.127, 9.036, 6.012], [3.829, 6.07, 5.93], [2.122, 2.226, 5.63], [6.149, 6.81, 10.903], [4.594, 1.176, 10.795], [5.762, 9.239, 5.84], [9.56, 8.846, 9.521], [8.999, 7.188, 18.755], [7.884, 5.858, 17.13], [3.808, 1.686, 20.858], [3.744, 9.384, 23.132], [0.242, 5.502, 24.612], [1.991, 1.547, 24.235], [1.755, 0.423, 17.102], [7.24, 4.14, 23.142], [7.154, 8.526, 19.07], [1.992, 6.799, 24.24], [8.982, 5.55, 22.66], [7.244, 7.947, 24.667], [8.98, 0.299, 22.649], [0.242, 7.945, 24.663], [5.482, 4.416, 19.167], [0.242, 4.136, 23.137], [1.113, 7.07, 17.788], [8.632, 9.096, 15.203], [0.351, 1.738, 17.454], [5.495, 8.269, 22.851], [7.294, 4.367, 21.06], [1.991, 5.549, 22.657], [6.669, 7.275, 17.548], [0.461, 2.936, 18.965], [7.239, 2.694, 24.665], [7.241, 9.385, 23.132], [8.988, 3.023, 22.848], [9.011, 0.624, 20.551], [8.991, 8.269, 22.848], [0.241, 9.384, 23.134], [7.236, 0.252, 24.606], [1.826, 9.731, 18.817], [0.125, 8.538, 19.041], [0.384, 1.611, 20.53], [8.988, 1.549, 24.234], [5.49, 3.023, 22.851], [2.142, 0.377, 20.498], [5.493, 5.551, 22.659], [1.689, 9.94, 15.193], [7.03, 6.952, 20.437], [1.976, 5.715, 20.555], [8.114, 4.728, 18.8], [3.743, 0.25, 24.605], [1.993, 3.02, 22.846], [0.242, 2.693, 24.658], [3.845, 3.083, 19.469], [5.489, 0.3, 22.647], [3.742, 7.944, 24.663], [10.446, 4.674, 17.745], [1.992, 8.27, 22.848], [7.31, 9.683, 20.992], [5.493, 6.798, 24.245], [5.635, 1.945, 18.971], [5.324, 5.86, 20.592], [5.49, 1.545, 24.235], [3.929, 0.257, 16.727], [3.775, 4.364, 21.094], [0.234, 0.252, 24.605], [5.458, 0.348, 20.547], [7.556, 9.138, 12.823], [8.992, 5.822, 20.4], [2.407, 3.549, 13.365], [0.174, 9.62, 20.896], [0.372, 6.951, 20.423], [7.239, 5.503, 24.622], [8.991, 6.8, 24.244], [3.739, 2.692, 24.665], [3.742, 4.136, 23.139], [1.989, 0.297, 22.652], [3.632, 6.776, 20.234], [3.742, 5.502, 24.614], [3.72, 9.7, 21.078], [2.312, 4.959, 16.572], [10.046, 7.936, 13.399], [8.852, 9.84, 18.91], [8.87, 10.153, 16.612], [1.685, 9.345, 12.262], [5.497, 9.523, 19.12], [8.979, 1.055, 15.932], [5.608, 0.423, 16.083], [0.806, 5.762, 16.774], [0.024, 4.437, 20.817], [9.421, 6.243, 15.829], [10.227, 5.854, 14.047], [5.648, 10.276, 14.302], [2.432, 1.722, 18.775], [2.126, 4.226, 19.2], [2.218, 2.22, 15.744], [2.447, 3.707, 15.159], [8.828, 2.299, 19.158], [0.581, 4.464, 14.954], [6.001, 2.2, 15.757], [7.125, 3.109, 19.574], [7.017, 10.122, 17.069], [10.497, 9.586, 17.102], [4.378, 6.841, 13.158], [0.87, 5.545, 12.515], [7.201, 1.716, 20.919], [1.61, 8.587, 14.027], [5.195, 6.156, 14.321]]}, "structure_after_r2SCAN": {"cell_angstrom": [10.5, 10.5, 30.0], "elements": "O O Si O O O O Si O O O Si O O O Si O Si Si O O O O O O O Si O Si Si O O O Si O O Si O Si O Si O O O O Si O O Si O Si O O O O Si O O Si O O Si Si O O Si Si O Si Si O O O Hf O Hf O Hf Hf Hf Hf Hf O O O O O Hf O O O O O O O Hf O Hf O Hf O Hf O O Hf O Hf O Hf O O O Hf O O O O Hf O O O O O Hf O Hf Hf O O O Hf O Hf O O O O Hf O Hf O O O O O O O V O O O Ta V O O Ta O O O O V O O O Ta O O V O O Ta O", "tags": "0111011001111001111101001101100101010000011001100000110001111011000011011112221212222212111212112221222111221211112221221212112112111111222221211111111111111111111111111111", "positions_angstrom": [[8.967, 6.445, 8.376], [9.638, 2.568, 12.244], [2.07, 4.642, 12.123], [5.034, 6.97, 9.721], [9.405, 0.626, 8.262], [8.672, 4.946, 12.987], [9.362, 4.763, 10.5], [9.169, 3.607, 6.507], [5.308, 5.463, 5.548], [5.821, 3.583, 13.439], [9.655, -0.004, 13.162], [8.842, 9.123, 13.553], [5.484, 0.13, 11.55], [7.286, 8.563, 8.14], [1.901, 3.538, 7.789], [1.974, 10.268, 10.972], [8.639, 0.563, 10.774], [2.075, 4.394, 9.178], [9.688, 10.467, 9.7], [2.778, 9.44, 9.832], [4.008, 9.13, 7.629], [3.679, 4.695, 9.296], [6.119, 5.39, 7.981], [0.86, 5.498, 9.049], [3.316, 8.088, 13.903], [7.387, 1.176, 13.007], [3.455, 10.267, 8.624], [7.428, 3.237, 11.308], [6.405, 10.38, 12.844], [6.698, 5.622, 6.429], [3.082, 10.198, 5.467], [0.634, 0.357, 10.292], [2.336, 0.606, 7.8], [8.859, 1.137, 12.29], [7.866, 4.524, 6.082], [4.025, 3.937, 15.296], [9.377, 0.523, 6.635], [7.292, 7.122, 6.073], [1.704, 3.716, 6.186], [3.676, 7.601, 5.333], [1.979, 0.696, 6.205], [6.674, 4.492, 15.87], [5.485, 7.667, 12.12], [3.804, 6.419, 7.513], [4.608, 0.813, 9.147], [5.605, 3.631, 15.05], [4.933, 2.73, 11.09], [8.884, 2.026, 6.183], [8.414, 7.812, 9.05], [9.402, 3.874, 8.092], [4.685, 5.792, 8.704], [0.396, 0.261, 6.058], [1.869, 3.846, 10.71], [3.328, 5.7, 12.201], [2.661, 4.949, 5.623], [9.754, 5.168, 8.997], [0.123, 4.007, 5.825], [1.078, 6.931, 14.903], [5.986, 3.708, 11.844], [5.987, 5.262, 11.37], [7.582, 7.295, 10.391], [7.172, 8.71, 6.506], [8.827, 3.905, 11.743], [3.004, 0.984, 11.322], [8.358, 9.813, 6.137], [4.127, 9.036, 6.012], [3.829, 6.07, 5.93], [2.122, 2.226, 5.63], [6.125, 6.815, 10.895], [4.533, 1.194, 10.771], [5.762, 9.239, 5.84], [9.558, 8.843, 9.522], [8.658, 7.112, 18.585], [7.707, 5.784, 16.988], [3.414, 1.613, 20.673], [3.31, 9.303, 22.924], [-0.192, 5.422, 24.404], [1.557, 1.466, 24.028], [1.439, 0.371, 16.957], [6.805, 4.059, 22.934], [6.752, 8.429, 18.818], [1.558, 6.719, 24.032], [8.548, 5.469, 22.452], [6.81, 7.867, 24.459], [8.546, 0.218, 22.441], [-0.192, 7.864, 24.455], [5.085, 4.312, 18.947], [-0.193, 4.056, 22.93], [0.812, 6.983, 17.693], [8.381, 8.997, 15.093], [0.032, 1.712, 17.197], [5.06, 8.188, 22.643], [6.836, 4.276, 20.861], [1.557, 5.468, 22.449], [6.395, 7.135, 17.317], [0.031, 2.859, 18.745], [6.805, 2.614, 24.457], [6.807, 9.305, 22.924], [8.554, 2.942, 22.64], [8.59, 0.538, 20.345], [8.557, 8.189, 22.64], [-0.194, 9.304, 22.926], [6.802, 0.172, 24.398], [1.457, 9.653, 18.662], [-0.233, 8.464, 18.896], [-0.036, 1.522, 20.294], [8.553, 1.468, 24.026], [5.056, 2.942, 22.643], [1.75, 0.32, 20.316], [5.059, 5.471, 22.451], [1.438, 9.906, 15.062], [6.614, 6.854, 20.204], [1.584, 5.627, 20.35], [7.766, 4.643, 18.665], [3.309, 0.169, 24.397], [1.559, 2.939, 22.638], [-0.192, 2.612, 24.45], [3.445, 2.991, 19.271], [5.055, 0.219, 22.439], [3.308, 7.863, 24.455], [10.056, 4.647, 17.534], [1.558, 8.189, 22.64], [6.906, 9.602, 20.76], [5.059, 6.718, 24.037], [5.233, 1.83, 18.767], [4.924, 5.754, 20.376], [5.055, 1.465, 24.027], [3.617, 0.15, 16.544], [3.362, 4.281, 20.88], [-0.201, 0.171, 24.397], [5.045, 0.24, 20.331], [7.467, 9.141, 12.689], [8.599, 5.751, 20.241], [2.286, 3.565, 13.313], [-0.26, 9.538, 20.709], [-0.016, 6.872, 20.27], [6.804, 5.422, 24.414], [8.556, 6.719, 24.036], [3.304, 2.611, 24.457], [3.308, 4.055, 22.931], [1.555, 0.216, 22.444], [3.23, 6.673, 20.014], [3.307, 5.421, 24.406], [3.307, 9.619, 20.867], [2.064, 4.902, 16.513], [9.92, 7.917, 13.301], [8.486, 9.754, 18.689], [8.537, 10.054, 16.521], [1.599, 9.293, 12.178], [5.082, 9.402, 18.913], [8.543, 0.983, 15.876], [5.315, 0.319, 15.967], [0.541, 5.709, 16.636], [-0.411, 4.349, 20.623], [9.232, 6.236, 15.666], [10.08, 5.846, 13.925], [5.485, 10.199, 14.182], [2.061, 1.622, 18.595], [1.699, 4.11, 19.022], [2.036, 2.206, 15.664], [2.283, 3.696, 15.104], [8.409, 2.181, 18.925], [0.426, 4.445, 14.83], [5.738, 2.094, 15.664], [6.722, 3.022, 19.374], [6.673, 9.924, 16.942], [10.188, 9.539, 16.942], [4.3, 6.859, 13.148], [0.785, 5.588, 12.427], [6.79, 1.641, 20.722], [1.472, 8.533, 13.934], [5.099, 6.163, 14.312]]}, "run_times": ["melt and quench of 2 cells with the learned potential PET-MAD, 64 runs (172 atoms): 1,992 to 7,139 s each on 4 vCPUs (AMD EPYC, Intel Xeon).", "r²SCAN relaxation, 128 runs (172 atoms): 123 to 1,000 s each on 16 vCPUs (AMD EPYC, Intel Xeon).", "HSE06 single point, 4 runs (172 atoms): 624 to 1,039 s each on 16 vCPUs (AMD EPYC, Intel Xeon)."]}